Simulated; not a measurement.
{"formula": "ZrCoSn", "space_group": "P-62m", "property": "electron–phonon coupling and superconductivity", "method": {"name": "An attempt at harmonic phonons and their coupling to the electrons by linear response in r²SCAN, without spin–orbit coupling", "program": "dft", "known_error": "In our tests, several metals that have been made had an imaginary phonon in PBEsol, and of the 48 that didn't, three had one in r²SCAN."}, "notes": ["The run wasn't on the structure given, but on the one to which it relaxes again in r²SCAN without moments.", "The remaining notes are on the crystal's structure and ground state.", "r²SCAN puts the magnetic metals Cr, Fe and Co too low in energy beside many of their compounds, so one that has been made can seem unstable, most of all where that element is among its competing phases.", "r²SCAN can give a metal moments that are too large, or that the real one lacks, and can choose the wrong order."], "structure": {"cell": {"a": 7.137, "c": 3.598}, "sites": [["Zr", "3f", 0.3945, 0, 0], ["Co", "1a", 0, 0, 0], ["Co", "2d", "1/3", "2/3", 0.5], ["Sn", "3g", 0.736, 0, 0.5]], "relaxed_in": "r²SCAN", "starting_structure": "a measured one from the Crystallography Open Database"}, "values": {"electron_phonon_coupling_lambda": null, "superconducting_temperature_K": null}, "ground_state": {"method": "r²SCAN", "program": "dft", "energy_above_hull_meV_per_atom": 20, "magnetic_order": "antiferromagnetic"}, "notes_on_the_results": {"notes": ["No value is given. The ground state has moments, which a run in PBEsol didn't keep, and this calculation is of the crystal without them.", "In r²SCAN it has an imaginary harmonic phonon, of 15.0i meV at q = (0, 0, 0.5) in the reciprocal axes of the cell that is given. The crystal may distort, or be held by its atoms' own motion, or the functional may be wrong. In that phonon, Co has 94% of the atoms' mean square displacement. That displacement is 94% along c. Of the mean square motion between Co and its nearest neighbours (Zr and Sn), 15% is along the bonds and the rest across them."]}, "run_times": {"this_property": ["r²SCAN single point, 2 runs (9 atoms): 5 s (112 k-points) and 16 s (686 k-points) on 4 vCPUs (AMD EPYC).", "r²SCAN relaxation (9 atoms, 297 k-points, 6 steps): 21 s on 4 vCPUs (AMD EPYC).", "r²SCAN DFPT electron–phonon coupling with its ground state, Boltzmann resistivity and Eliashberg equations, stopped early after an imaginary phonon (9 atoms, 128 k-points, 16-point q-mesh): 2.0 min on 60 vCPUs (AMD EPYC).", "Together these used 2.0 vCPU-hours."]}}